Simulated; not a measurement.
{"formula": "Y2C2F", "space_group": "C2/c", "property": "Bader charges", "method": {"name": "r²SCAN, with Bader's analysis of the density", "program": "our DFT code", "known_error": "In our tests on over 100 crystals, our DFT code's and VASP's mean charges of an element differed by 0.01 e in the median, and by about 0.3 e at most, in perchlorates, where our DFT code's match a calculation with all the electrons."}, "notes": ["A Bader charge is not an oxidation state: in a salt it's usually smaller, and in an alloy it also counts how the atoms share the space.", "Our own script averages the atoms' charges, and gives any maximum of the density on a bond between two like atoms of a non-metal or metalloid to those atoms.", "Electrons between the atoms, as in an electride, count as an atom's unless the density has a maximum there."], "structure": {"cell": {"a": 12.503, "b": 4.274, "c": 6.318, "beta": 108.88}, "sites": [["Y", "8f", 0.1425, 0.1779, 0.111], ["C", "8f", 0.2189, 0.3763, 0.5148], ["F", "4e", 0, 0.9532, 0.25]], "relaxed_in": "r²SCAN", "starting_structure": "a calculated one from the Alexandria database"}, "values": {"mean_charges_e": {"Y": 1.85, "C": -1.39, "F": -0.92}, "mean_basin_volumes_Å3": {"Y": 15.6, "C": 16.7, "F": 15.2}}, "ground_state": {"method": "r²SCAN", "program": "our DFT code", "energy_above_hull_meV_per_atom": 105, "magnetic_order": "none"}, "run_times": {"this_property": ["Our DFT code, r²SCAN single point with Bader charges (10 atoms, 576 k-points): 11 s on 16 vCPUs (AMD EPYC)."]}}